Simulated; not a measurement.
{"formula": "Li3LaBi2", "space_group": "P-3m1", "property": "elastic stiffness", "method": {"name": "r²SCAN, from the stresses under strains of about 1% with the atoms relaxed, at 0 K", "program": "dft", "known_error": "In our tests of r²SCAN on semiconductors and insulators without moments, the bulk modulus was typically 6% from the measured one (167 crystals), and the shear modulus 4%, mostly too high (57)."}, "notes": ["The constants are the independent ones, in Voigt's notation, with x along a and y in the plane of a and b.", "The first three moduli are a polycrystal's, as Hill's means of Reuss's and Voigt's bounds, and they give the sound speeds and the Debye temperature. The hydrostatic bulk modulus is a single crystal's, in the limit of zero pressure. The minimum conductivity is Cahill's estimate of what vibrations alone would carry in the same solid fully disordered, at high temperature, and isn't the crystal's.", "An elastically stable crystal can still have unstable vibrations.", "The values leave out spin–orbit coupling.", "The remaining notes are on the crystal's structure and ground state.", "Without spin–orbit coupling, the gap in r²SCAN of a compound of Pb, Bi or Po can be far wider than the real one, as it is in PbTe and Bi₂Te₃.", "With spin–orbit coupling a gap in r²SCAN is usually too narrow, so it needn't be nearer the real one than the gap without."], "structure": {"cell": {"a": 4.733, "c": 7.604}, "sites": [["Li", "1a", 0, 0, 0], ["Li", "2d", "1/3", "2/3", 0.1416], ["La", "1b", 0, 0, 0.5], ["Bi", "2d", "1/3", "2/3", 0.7563]], "relaxed_in": "r²SCAN", "starting_structure": "a measured one from the Crystallography Open Database"}, "values": {"bulk_modulus_GPa": 39.0, "shear_modulus_GPa": 28.8, "young_modulus_GPa": 69.3, "poisson_ratio": 0.2, "elastically_stable": true, "elastic_constants_GPa": {"C11": 84.4, "C12": 14.9, "C13": 18.2, "C33": 79.9, "C44": 29.4, "C14": -15.2}, "density_g_per_cm3": 6.5, "hydrostatic_bulk_modulus_GPa": 39.0, "bulk_modulus_bounds_GPa": [39.0, 39.0], "shear_modulus_bounds_GPa": [25.7, 31.9], "universal_anisotropy_index": 1.2, "bulk_over_shear_modulus": 1.36, "young_moduli_along_x_y_z_GPa": [67.6, 67.6, 73.2], "linear_compressibilities_along_x_y_z_per_TPa": [8.49, 8.49, 8.65], "longitudinal_sound_speed_km_per_s": 3.45, "transverse_sound_speed_km_per_s": 2.1, "mean_sound_speed_km_per_s": 2.32, "debye_temperature_K": 238, "minimum_lattice_thermal_conductivity_W_per_m_K": 0.5}, "ground_state": {"method": "r²SCAN", "program": "dft", "energy_above_hull_meV_per_atom": 0, "magnetic_order": "none"}, "run_times": {"this_property": ["r²SCAN relaxation in a fixed cell for the elastic constants, 4 runs (6 atoms, 1,764 k-points, 3 steps): 48 to 53 s each on 16 vCPUs (AMD EPYC), summing to 3.4 min."]}}